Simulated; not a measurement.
{"formula": "Mn2Pt3Cu3", "space_group": "Pmmm", "property": "orbital make-up of the electronic states", "method": {"name": "r²SCAN, with Löwdin's projections of the states", "program": "our DFT code", "known_error": "In our tests on 61 crystals, our DFT code and VASP agreed within 0.05 eV on a centre and 1 point on a share nine times in ten, but another choice of orbitals often changes a share by 10 to 60% of itself, and typically moves a centre by 0.1 eV, or by 0.3 for an early metal's d and 0.7 for a metal's p."}, "notes": ["Our DFT code projects the states on free atoms' orbitals, made orthogonal by Löwdin's method, and our own script averages over energy, so counts and shares are approximate.", "A shell's centre is the mean energy of the middle 80% of its filled states, over all its element's atoms, and its marks are the means around their 10% and 90% points. Its count includes its share of the bonds, so a formally empty shell has one too.", "Energies are from the Fermi level, and states are counted down to −12 eV. A shell may have gaps between its marks, so its centre is a mean and needn't be a level. Weight in a distant band can pull a mark far out, and the centre too.", "Densities of states are of both spins, and are converged to about 5%, except beside narrow peaks and in dips. Those at the Fermi level are averaged over about 0.1 eV, so beside a steep edge they take in its tail.", "These states are calculated without spin–orbit coupling, which would split Pt 5d.", "The remaining notes are on the crystal's structure and ground state.", "r²SCAN can give a metal moments that are too large, or that the real one lacks, and can choose the wrong order."], "caution": "Some of these results are doubtful; see the notes after them.", "structure": {"cell": {"a": 3.888, "b": 3.88, "c": 7.282}, "sites": [["Mn", "2q", 0, 0, 0.2518], ["Pt", "1b", 0.5, 0, 0], ["Pt", "1d", 0.5, 0, 0.5], ["Pt", "1e", 0, 0.5, 0], ["Cu", "1g", 0, 0.5, 0.5], ["Cu", "2t", 0.5, 0.5, 0.2546]], "relaxed_in": "r²SCAN", "starting_structure": "a calculated one from the Alexandria database"}, "values": {"filled_shells": {"Mn 3d": {"electrons_per_atom": 5.5, "centre_eV": -3.11, "lower_mark_eV": -5.3, "upper_mark_eV": -1.3}, "Pt 5d": {"electrons_per_atom": 9.2, "centre_eV": -3.51, "lower_mark_eV": -5.7, "upper_mark_eV": -1.2}, "Cu 3d": {"electrons_per_atom": 9.7, "centre_eV": -2.83, "lower_mark_eV": -4.5, "upper_mark_eV": -1.5}}, "states_at_the_fermi_level_per_eV_per_atom": 0.26, "mean_states_per_eV_per_atom_in_ranges_from_the_fermi_level": {"−1.5 to 0 eV": 0.81, "−0.3 to 0 eV": 0.31, "0 to 0.3 eV": 0.26, "0 to 1.5 eV": 0.35}, "shares_at_the_fermi_level_percent": {"Pt 5d": 31, "Mn 3d": 16, "Cu 3d": 10, "the rest": 43}, "states_at_the_fermi_level_per_eV_per_atom_of_its_element": {"Mn 3d": 0.16, "Pt 5d": 0.21, "Cu 3d": 0.072}}, "ground_state": {"method": "r²SCAN", "program": "our DFT code", "energy_above_hull_meV_per_atom": 53, "magnetic_order": "antiferromagnetic", "kind_of_order_is_decided_in_this_method": false}, "notes_on_the_results": {"notes": ["Within 1.5 eV of the Fermi level the density of states, per eV and atom and averaged over about 0.1 eV, is highest (1.74) at the lower end of that range. Within 1.5 eV of the Fermi level it is lowest (0.25) at +0.10 eV.", "The rest of the states lies in shells that aren't named, such as most elements' outer s, or in no orbital, as between the atoms. At the Fermi level it is so large that the named shells are a poor description. Most metals' empty p shells aren't projected on, so their neighbours' counts and shares take in part of that weight.", "The remaining notes are on the crystal's structure and ground state.", "The magnetic order is undecided, since the lowest states are too close to rank with confidence."]}, "run_times": {"this_property": ["Our DFT code, r²SCAN single point with density of states (16 atoms, 225 k-points, 1,700-point k-mesh for the density of states, spin-polarised): 66 s on 16 vCPUs (AMD EPYC)."]}}